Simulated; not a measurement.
{"formula": "FrNiAlF6", "space_group": "Imma", "property": "electric field gradients and quadrupole couplings", "method": {"name": "r²SCAN+U (U = 2.4 eV on Ni)", "program": "our DFT code", "known_error": "In our tests on 74 crystals, none a known magnet or with a U, 83 quadrupole couplings lay typically 10% from the measured ones, but small ones can be far off, and in four salts with nearly degenerate d orbitals Fe's Mössbauer splittings were mostly 1.6 to 3 times too large."}, "notes": ["The gradients are for atoms at rest. Vzz is the tensor's principal value of largest size. A coupling is the size of eQVzz/h, for the isotope's tabulated quadrupole moment Q (Stone, IAEA, INDC(NDS)-0833, 2021). A site's number counts its element's sites in the structure's order.", "The gradient at Ni is less sure than the known error says. In our repeats of gradients over 0.3 × 10²¹ V/m² that passed our other checks, our DFT code's and VASP's sizes differed by over a quarter at 17 of 48 sites of Ni and 12 of 44 of Ir, against 4% of all others.", "We haven't compared a gradient at Fr with measurement, so the known error doesn't cover it.", "The gradients are those of the magnetic state, whose order, uneven filling of the orbitals or slight distortion can give a site a gradient or an asymmetry that the structure's symmetry forbids. Where it makes a site's atoms differ, the largest is given. An NQR line leaves out the hyperfine field of that order, which would split it.", "The values leave out spin–orbit coupling.", "The remaining notes are on the crystal's structure and ground state.", "Nearly all the compounds of Fr from which the hull is built are copies of like elements' compounds, so a missing competing phase is likelier than usual.", "In our tests on five chlorides and bromides, the gap in r²SCAN with a U was up to 1.5 eV too narrow. We have tested no fluoride, whose gap may be several eV too narrow.", "r²SCAN+U can choose the wrong magnetic order, or give one to a crystal that really has none."], "caution": "Some of these results are doubtful; see the notes after them.", "structure": {"cell": {"a": 7.058, "b": 7.262, "c": 10.13}, "sites": [["Fr", "4e", 0, 0.25, 0.6216], ["Ni", "4a", 0, 0, 0], ["Al", "4c", 0.25, 0.25, 0.25], ["F", "4e", 0, 0.25, 0.299], ["F", "4e", 0, 0.25, 0.9218], ["F", "16j", 0.2054, 0.0744, 0.1292]], "relaxed_in": "r²SCAN+U (U = 2.4 eV on Ni)", "starting_structure": "a guess, made by putting other elements into another crystal's structure, with its cell estimated from like compounds, by learned potentials and a fit to DFT's volumes"}, "values": {"sites": {"Fr": {"Vzz_1e21_V_per_m2": 1.98, "asymmetry": 0.85}, "Ni": {"Vzz_1e21_V_per_m2": -3.58, "asymmetry": 0.02, "isotope": "61Ni", "quadrupole_coupling_size_MHz": 14.0, "highest_NQR_line_MHz": 7.0}, "Al": {"Vzz_1e21_V_per_m2": 1.4, "asymmetry": 0.1, "Vzz_axis": "towards a neighbouring F", "isotope": "27Al", "quadrupole_coupling_size_MHz": 4.95, "highest_NQR_line_MHz": 1.48}, "F1": {"Vzz_1e21_V_per_m2": 10.2, "asymmetry": 0.16}, "F2": {"Vzz_1e21_V_per_m2": 8.97, "asymmetry": 0.35}, "F3": {"Vzz_1e21_V_per_m2": 8.93, "asymmetry": 0.31}}}, "ground_state": {"method": "r²SCAN+U", "program": "our DFT code", "energy_above_hull_meV_per_atom": 0, "magnetic_order": "antiferromagnetic"}, "notes_on_the_results": {"notes": ["Among the atoms of Al, Vzz lies along 2 different directions.", "By Löwdin's projections, Al's p orbital along the axis of Vzz holds 0.37 electrons, and the two across it 0.38 each on average. These counts move charge from anions to cations, so they compare only between sites with like neighbours, and to about 0.03 electron. In our tests an imbalance of under 0.2 electron followed the gradient poorly.", "Where the asymmetry is near 1, Vzz's sign and axis say little."]}, "run_times": {"this_property": ["Our DFT code, r²SCAN+U single point with electric field gradients (18 atoms, 144 k-points, spin-polarised): 76 s on 16 vCPUs (Intel Xeon).", "Our DFT code, r²SCAN+U single point (18 atoms, 144 k-points, spin-polarised): 68 s on 16 vCPUs (Intel Xeon).", "Together these used 38 vCPU-minutes."]}}